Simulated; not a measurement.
{"formula": "K5NaO2Cl2", "space_group": "Amm2", "property": "band gap", "method": {"name": "HSE06, without phonons or spin–orbit coupling, but for the values that name the coupling", "program": "dft", "known_error": "In our tests on 150 semiconductors to which it gave 1 to 4 eV, HSE06 missed the measured gap by 0.3 eV on average, and was up to about 1 eV too narrow in ionic ones."}, "values": {"band_gap_eV": 2.65, "gap_type": "direct", "valence_top_at": "Γ", "conduction_bottom_at": "Γ", "least_direct_gap_eV": 2.65, "band_gap_with_spin_orbit_eV": 2.65}, "structure": {"cell": {"a": 5.191, "b": 9.342, "c": 10.084}, "sites": [["K", "2a", 0, 0, 0], ["K", "4d", 0, 0.1956, 0.2965], ["K", "4e", 0.5, 0.2325, 0.544], ["Na", "2a", 0, 0, 0.6073], ["O", "4d", 0, 0.2275, 0.5499], ["Cl", "2b", 0.5, 0, 0.2574], ["Cl", "2b", 0.5, 0, 0.801]], "relaxed_in": "r²SCAN+rVV10", "starting_structure": "a calculated one, made by putting other elements into a structure from the Materials Project or the Crystallography Open Database and relaxing it with the learned potential PET-OMat"}, "ground_state": {"method": "r²SCAN+rVV10", "program": "dft", "energy_above_hull_meV_per_atom": 36, "band_gap_eV": 1.74, "magnetic_order": "none"}, "notes_on_the_results": {"notes": ["Spin–orbit coupling doesn't change the gap in r²SCAN on this structure, and so is taken not to change HSE06's."]}, "run_times": {"this_property": ["HSE06 single point with band energies, 2 runs (10 atoms, 54 k-points): 22 s (bands at 1 k-point) and 44 s (bands at 5 k-points) on 16 vCPUs (Intel Xeon).", "r²SCAN single point, 2 runs (10 atoms): 9 s (48 k-points) and 27 s (160 k-points) on 4 vCPUs (Intel Xeon).", "r²SCAN single point with band energies, 2 runs (10 atoms, 48 k-points): 14 s (bands at 12 k-points) and 28 s (bands at 67 k-points) on 4 vCPUs (Intel Xeon).", "r²SCAN+SOC single point with band energies (10 atoms, 48 k-points, with a search for the band edges over many further k-points): 35 s on 16 vCPUs (Intel Xeon).", "Together these used 32 vCPU-minutes.", "Of these, the runs added for a study of the band edges with spin–orbit coupling (methods run: r²SCAN, r²SCAN+SOC) used 15 vCPU-minutes.", "A calculation may also rest on runs that weren't added for it."]}}